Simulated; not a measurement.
{"formula": "Ba2Cu5Si4", "space_group": "C2/m", "property": "electric field gradients and quadrupole couplings", "method": {"name": "r²SCAN", "program": "dft", "known_error": "In our tests on 74 crystals, 83 quadrupole couplings of various elements lay typically 10% from the measured ones, and within 25% four times in five, though small ones can be far off."}, "notes": ["The gradients are for atoms at rest. Vzz is the tensor's principal value of largest size. A coupling is the size of eQVzz/h, for the isotope's tabulated quadrupole moment Q (Stone, IAEA, INDC(NDS)-0833, 2021). A site's number counts its element's sites in the structure's order."], "caution": "Some of these results are doubtful; see the notes after them.", "structure": {"cell": {"a": 9.826, "b": 6.744, "c": 7.791, "beta": 123.18}, "sites": [["Ba", "4i", 0.4344, 0, 0.169], ["Cu", "2a", 0, 0, 0], ["Cu", "8j", 0.1567, 0.1927, 0.5631], ["Si", "4i", 0.0643, 0, 0.7344], ["Si", "4i", 0.2105, 0, 0.3443]], "relaxed_in": "r²SCAN", "starting_structure": "a calculated one from the Alexandria database"}, "values": {"sites": {"Ba": {"Vzz_1e21_V_per_m2": 11.2, "asymmetry": 0.26, "isotope": "137Ba", "quadrupole_coupling_size_MHz": 63.7, "highest_NQR_line_MHz": 32.2}, "Cu1": {"Vzz_1e21_V_per_m2": 5.37, "asymmetry": 0.75, "Vzz_axis": "along b", "isotope": "63Cu", "quadrupole_coupling_size_MHz": 28.6, "highest_NQR_line_MHz": 15.6}, "Cu2": {"Vzz_1e21_V_per_m2": 2.71, "asymmetry": 0.62, "Vzz_axis": "at 86° to its shortest bond (to Si)", "isotope": "63Cu", "quadrupole_coupling_size_MHz": 14.4, "highest_NQR_line_MHz": 7.64}, "Si1": {"Vzz_1e21_V_per_m2": 1.98, "asymmetry": 0.03}, "Si2": {"Vzz_1e21_V_per_m2": 1.17, "asymmetry": 0.51}}}, "ground_state": {"method": "r²SCAN", "program": "dft", "energy_above_hull_meV_per_atom": 56, "magnetic_order": "none"}, "notes_on_the_results": {"notes": ["By Löwdin's projections, Cu1's d orbitals hold 9.70 electrons, and dxy + dx²−y² − (dxz + dyz)/2 − dz² is −0.13, with z along the axis of Vzz; Cu2's d orbitals hold 9.70 electrons, and dxy + dx²−y² − (dxz + dyz)/2 − dz² is −0.07, with z along the axis of Vzz. These counts move charge from anions to cations, so they compare only between sites with like neighbours, and to about 0.03 electron. A positive imbalance makes Vzz more positive, but uneven p orbitals, which aren't counted, often outweigh it.", "At Ba, Si1 and Si2, a coarser mesh of k-points may change the gradient by up to a quarter, or by 0.04 × 10²¹ V/m² where it is small."]}, "run_times": {"this_property": ["r²SCAN single point with electric field gradients, 2 runs (11 atoms): 18 s (400 k-points) and 19 s (968 k-points) on 16 vCPUs (AMD EPYC).", "r²SCAN single point (11 atoms, 400 k-points): 19 s on 16 vCPUs (AMD EPYC).", "Together these used 15 vCPU-minutes."]}}